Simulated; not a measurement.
{"formula": "EuCd", "space_group": "Pm-3m", "property": "magnetic moments under pressure", "method": {"name": "r²SCAN, from cells of slightly less and more volume with the shape and atoms relaxed, at 0 K", "program": "dft", "known_error": "In our tests of r²SCAN on three strongly magnetic metals, the net moment's fall with pressure was within 12% of the measured one in two of them, but three times too small in YFe₂, and in 29 crystals whose d ln m/d ln V was 1 or more, another meta-GGA found no magnetic order in half, and typically differed by a factor of two in the rest."}, "notes": ["The remaining notes are on the crystal's structure and ground state.", "r²SCAN puts Eu's filled 4f levels too high, which narrows the gap of a compound of divalent Eu or closes it, and its volume can be 5% too small.", "r²SCAN can choose the wrong magnetic order in a metal."], "caution": "The crystal's structure or ground state is in some doubt; see the notes after the results.", "structure": {"cell": {"a": 3.907}, "sites": [["Eu", "1a", 0, 0, 0], ["Cd", "1b", 0.5, 0.5, 0.5]], "relaxed_in": "r²SCAN", "starting_structure": "a calculated one from the Materials Project"}, "values": {"log_moment_slope_with_log_volume": 0.04, "hydrostatic_bulk_modulus_GPa": 34.1}, "ground_state": {"method": "r²SCAN", "program": "dft", "energy_above_hull_meV_per_atom": 0, "magnetic_order": "antiferromagnetic"}, "notes_on_the_results": {"notes": ["With 2% less and more volume (steps of 0.02 in ln V), and the shape and atoms relaxed, in the same magnetic order, the pressure changes by +0.71 and −0.65 GPa, which is a bulk modulus of 34.1 GPa.", "The integral of the spin density's size, which is 3.70 μB per atom, changes by −0.09% when squeezed and by +0.09% when stretched, so d ln m/d ln V is 0.04.", "The remaining notes are on the crystal's structure and ground state.", "In its magnetic order, a distortion strains the crystal by up to 1.5%, which is averaged out in the structure that is given."]}, "run_times": {"this_property": ["r²SCAN relaxation in a fixed cell, 5 runs (4 atoms, 1,764 k-points, spin-polarised, 1 step): 11 to 20 s each on 16 vCPUs (AMD EPYC), summing to 71 s."]}}